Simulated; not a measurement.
{"formula": "CsLiN2H4S2O6", "space_group": "P-1", "property": "electric field gradients and quadrupole couplings", "method": {"name": "r²SCAN", "program": "dft", "known_error": "In our tests on 74 crystals, 83 quadrupole couplings of various elements lay typically 10% from the measured ones, and within 25% four times in five, though small ones can be far off."}, "notes": ["The gradients are for atoms at rest. Vzz is the tensor's principal value of largest size. A coupling is the size of eQVzz/h, for the isotope's tabulated quadrupole moment Q (Stone, IAEA, INDC(NDS)-0833, 2021). A site's number counts its element's sites in the structure's order.", "Our tests had no ²H, and no ¹⁴N in a molecule. Where water or a CH₃, NH₃ or NH₄ group turns, a measured coupling is an average, and can be far smaller.", "The remaining notes are on the crystal's structure and ground state.", "The gap in r²SCAN is typically 20 to 30% too narrow, by our tests."], "structure": {"cell": {"a": 5.524, "b": 7.889, "c": 9.917, "alpha": 75.34, "beta": 76.34, "gamma": 87.4}, "sites": [["Cs", "2i", 0.1919, 0.2514, 0.0885], ["Li", "2i", 0.3537, 0.1123, 0.7092], ["N", "2i", 0.1352, 0.605, 0.3489], ["N", "2i", 0.1507, 0.8444, 0.5512], ["H", "2i", 0.0224, 0.4655, 0.6391], ["H", "2i", 0.1099, 0.7731, 0.4857], ["H", "2i", 0.1926, 0.9708, 0.4945], ["H", "2i", 0.2827, 0.5244, 0.3606], ["S", "2i", 0.1976, 0.7429, 0.1882], ["S", "2i", 0.3941, 0.7595, 0.6127], ["O", "2i", 0.0237, 0.1481, 0.8138], ["O", "2i", 0.2439, 0.6482, 0.0764], ["O", "2i", 0.3234, 0.5784, 0.6866], ["O", "2i", 0.3858, 0.2271, 0.507], ["O", "2i", 0.4173, 0.8417, 0.1849], ["O", "2i", 0.4265, 0.867, 0.708]], "relaxed_in": "r²SCAN", "starting_structure": "a measured one from the Crystallography Open Database"}, "values": {"sites": {"Cs": {"Vzz_1e21_V_per_m2": -2.79, "asymmetry": 0.74, "isotope": "133Cs", "quadrupole_coupling_size_MHz": 0.232, "highest_NQR_line_MHz": 0.047}, "Li": {"Vzz_1e21_V_per_m2": 0.055, "asymmetry": 0.15, "isotope": "7Li", "quadrupole_coupling_size_MHz": 0.054, "highest_NQR_line_MHz": 0.027}, "N1": {"Vzz_1e21_V_per_m2": -8.73, "asymmetry": 0.37, "Vzz_axis": "at 68° to the line to its nearest atom, an H", "isotope": "14N", "quadrupole_coupling_size_MHz": 4.31, "highest_NQR_line_MHz": 3.64}, "N2": {"Vzz_1e21_V_per_m2": -8.66, "asymmetry": 0.38, "Vzz_axis": "at 69° to the line to its nearest atom, an H", "isotope": "14N", "quadrupole_coupling_size_MHz": 4.28, "highest_NQR_line_MHz": 3.62}, "H1": {"Vzz_1e21_V_per_m2": 3.28, "asymmetry": 0.15, "isotope": "2H", "quadrupole_coupling_size_MHz": 0.227, "highest_NQR_line_MHz": 0.179}, "H2": {"Vzz_1e21_V_per_m2": 3.07, "asymmetry": 0.16, "isotope": "2H", "quadrupole_coupling_size_MHz": 0.212, "highest_NQR_line_MHz": 0.168}, "H3": {"Vzz_1e21_V_per_m2": 3.4, "asymmetry": 0.14, "isotope": "2H", "quadrupole_coupling_size_MHz": 0.235, "highest_NQR_line_MHz": 0.184}, "H4": {"Vzz_1e21_V_per_m2": 3.36, "asymmetry": 0.13, "isotope": "2H", "quadrupole_coupling_size_MHz": 0.232, "highest_NQR_line_MHz": 0.182}, "S1": {"Vzz_1e21_V_per_m2": 2.32, "asymmetry": 0.48, "isotope": "33S", "quadrupole_coupling_size_MHz": 3.9, "highest_NQR_line_MHz": 2.02}, "S2": {"Vzz_1e21_V_per_m2": 2.63, "asymmetry": 0.53, "isotope": "33S", "quadrupole_coupling_size_MHz": 4.41, "highest_NQR_line_MHz": 2.31}, "O1": {"Vzz_1e21_V_per_m2": 13.0, "asymmetry": 0.15, "isotope": "17O", "quadrupole_coupling_size_MHz": 8.08, "highest_NQR_line_MHz": 2.41}, "O2": {"Vzz_1e21_V_per_m2": 12.6, "asymmetry": 0.08, "isotope": "17O", "quadrupole_coupling_size_MHz": 7.79, "highest_NQR_line_MHz": 2.33}, "O3": {"Vzz_1e21_V_per_m2": 12.5, "asymmetry": 0.2, "isotope": "17O", "quadrupole_coupling_size_MHz": 7.76, "highest_NQR_line_MHz": 2.31}, "O4": {"Vzz_1e21_V_per_m2": 13.0, "asymmetry": 0.12, "isotope": "17O", "quadrupole_coupling_size_MHz": 8.04, "highest_NQR_line_MHz": 2.4}, "O5": {"Vzz_1e21_V_per_m2": 13.0, "asymmetry": 0.16, "isotope": "17O", "quadrupole_coupling_size_MHz": 8.02, "highest_NQR_line_MHz": 2.39}, "O6": {"Vzz_1e21_V_per_m2": 13.0, "asymmetry": 0.15, "isotope": "17O", "quadrupole_coupling_size_MHz": 8.03, "highest_NQR_line_MHz": 2.4}}}, "ground_state": {"method": "r²SCAN", "program": "dft", "energy_above_hull_meV_per_atom": 73, "magnetic_order": "none"}, "notes_on_the_results": {"notes": ["By Löwdin's projections, N1's p orbital along the axis of Vzz holds 1.75 electrons, and the two across it 1.30 each on average; N2's p orbital along the axis of Vzz holds 1.75 electrons, and the two across it 1.29 each on average. These counts move charge from anions to cations, so they compare only between sites with like neighbours, and to about 0.03 electron. In our tests such counts followed large changes of a gradient, but not always those of about 10%."]}, "run_times": {"this_property": ["r²SCAN single point with electric field gradients (32 atoms, 96 k-points): 16 s on 16 vCPUs (AMD EPYC).", "r²SCAN single point (32 atoms, 96 k-points): 23 s on 16 vCPUs (AMD EPYC).", "Together these used 10 vCPU-minutes."]}}